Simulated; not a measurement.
{"series": "Core levels of the products of the adsorption of the hydrogen halides on amorphous HfO₂ with 6.7 OH per nm²", "what_changes": "the halogen", "about": "These values are gathered from the members' own records, and the series may have further members that aren't given here. A pair of members is compared in the methods that have both. The methods disagree on it if two put it in opposite orders, each by more than any stated margin, and it's otherwise too close to tell if one is within that margin. Signs are counted likewise. A percentage is null where the mean size is within the margin. Agreement between methods doesn't show that they're right.", "quantities": [{"quantity": "shift of the named atom's line from the free molecule's, in eV", "methods_and_checks": ["Plane-wave PAW DFT in VASP 6.6.1, as the difference of total energies with and without a core hole, corrected on a surface for the hole's periodic images. Each functional takes the same structure, which r²SCAN+rVV10 in our DFT code relaxed, mostly from a learned potential's proposal. Each element's binding energies are tied to one measured line, so the functionals' agreement on their size shows little, and it's their changes between members that test them. The runs have a frozen core, and on our test molecules r²SCAN's 2p shifts of Al, Si, P and S were on average 6 to 7% larger than all-electron PySCF's, by up to 0.6 eV, and some metals' were off by as large a share or more. A small shift whose initial- and final-state parts nearly cancel can be off by a larger one. A member with unlike atoms of an element gives the sort that its note names. Unless the quantity names an element, that atom can be of another element from one member to the next, as the one that binds comes first. Outside metals each face has its own zero, its vacuum level, so a change of binding energy between faces includes that of their potentials, and spectra wouldn't show it as it stands. Members can differ in their site and coverage, and their own records have the known errors."], "members": [{"member": "HF", "note": "1s of F, bonded to Hf of the surface; counted from free HF's F bonded to H; its sort is unchecked against measurements", "r²SCAN": -5.55, "HSE06": -5.61, "PBEsol": -5.55}, {"member": "HCl", "note": "2p3/2 of Cl, bonded to Hf of the surface; counted from free HCl's Cl bonded to H; its sort is unchecked against measurements", "r²SCAN": -4.42, "HSE06": -4.37, "PBEsol": -4.38}, {"member": "HBr", "note": "3d5/2 of Br (which has no bond to the surface); counted from free HBr's Br bonded to H; its sort is unchecked against measurements", "r²SCAN": -4.77, "HSE06": -4.79, "PBEsol": -4.63}, {"member": "HI", "note": "3d5/2 of I, bonded to Hf of the surface; counted from free HI's I bonded to H; its sort is unchecked against measurements", "r²SCAN": -4.67, "HSE06": -4.66, "PBEsol": -4.61}], "agreement": {"margin": 0.1, "all methods": {"on_each_member's_sign": {"agree": 4, "disagree": 0}, "on_each_pair's_order": {"agree": 5, "disagree": 0, "too_close_to_tell": 1}}, "HSE06 against r²SCAN": {"on_each_member's_sign": {"agree": 4, "disagree": 0}, "on_each_pair's_order": {"agree": 5, "disagree": 0, "too_close_to_tell": 1}, "mean_difference": -0.005, "mean_absolute_difference_as_percent_of_the_mean_size": 0.7, "mean_absolute_difference_in_changes_between_members_as_percent_of_their_mean_size": 10.3}, "PBEsol against r²SCAN": {"on_each_member's_sign": {"agree": 4, "disagree": 0}, "on_each_pair's_order": {"agree": 5, "disagree": 0, "too_close_to_tell": 1}, "mean_difference": 0.06, "mean_absolute_difference_as_percent_of_the_mean_size": 1.2, "mean_absolute_difference_in_changes_between_members_as_percent_of_their_mean_size": 12.6}}}, {"quantity": "shift from the substrate's own line, of a surface atom that the species has changed, in eV", "methods_and_checks": ["Plane-wave PAW DFT in VASP 6.6.1, as the difference of total energies with and without a core hole, corrected on a surface for the hole's periodic images. Each functional takes the same structure, which r²SCAN+rVV10 in our DFT code relaxed, mostly from a learned potential's proposal. Each element's binding energies are tied to one measured line, so the functionals' agreement on their size shows little, and it's their changes between members that test them. The runs have a frozen core, and on our test molecules r²SCAN's 2p shifts of Al, Si, P and S were on average 6 to 7% larger than all-electron PySCF's, by up to 0.6 eV, and some metals' were off by as large a share or more. A small shift whose initial- and final-state parts nearly cancel can be off by a larger one. A member with unlike atoms of an element gives the sort that its note names. Unless the quantity names an element, that atom can be of another element from one member to the next, as the one that binds comes first. Outside metals each face has its own zero, its vacuum level, so a change of binding energy between faces includes that of their potentials, and spectra wouldn't show it as it stands. Members can differ in their site and coverage, and their own records have the known errors."], "members": [{"member": "HF", "note": "4f7/2 of surface Hf bonded to 6 O, and to F of the species; its sort is unchecked against measurements", "r²SCAN": 0.6, "HSE06": 0.64, "PBEsol": 0.56}, {"member": "HCl", "note": "4f7/2 of surface Hf bonded to 6 O, and to Cl of the species; its sort is unchecked against measurements", "r²SCAN": 1.0, "HSE06": 1.06, "PBEsol": 0.92}, {"member": "HBr", "note": "1s of surface O bonded to 2 H and Hf; its sort is unchecked against measurements", "r²SCAN": 3.14, "HSE06": 3.15, "PBEsol": 2.89}, {"member": "HI", "note": "4f7/2 of surface Hf bonded to 6 O, and to I of the species; its sort is unchecked against measurements", "r²SCAN": 0.24, "HSE06": 0.25, "PBEsol": 0.22}], "agreement": {"margin": 0.1, "all methods": {"on_each_member's_sign": {"agree": 4, "disagree": 0}, "on_each_pair's_order": {"agree": 6, "disagree": 0}}, "HSE06 against r²SCAN": {"on_each_member's_sign": {"agree": 4, "disagree": 0}, "on_each_pair's_order": {"agree": 6, "disagree": 0}, "mean_difference": 0.03, "mean_absolute_difference_as_percent_of_the_mean_size": 2.4, "mean_absolute_difference_in_changes_between_members_as_percent_of_their_mean_size": 2.0}, "PBEsol against r²SCAN": {"on_each_member's_sign": {"agree": 4, "disagree": 0}, "on_each_pair's_order": {"agree": 6, "disagree": 0}, "mean_difference": -0.0975, "mean_absolute_difference_as_percent_of_the_mean_size": 7.8, "mean_absolute_difference_in_changes_between_members_as_percent_of_their_mean_size": 8.0}}}]}